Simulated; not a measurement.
{"formula": "ZrPtBi", "space_group": "I4/mmm", "property": "relaxed structure and formation energy", "method": {"name": "r²SCAN+rVV10", "program": "dft", "known_error": "On layered crystals in our tests, it missed measured formation enthalpies by 0.08 eV per atom and volumes by 1.9% on average. Its competing phases and elements may have used any of our builds. Put on one zero, their energies agreed within 0.13 meV per atom in nine of ten, but about one magnetic run in fifty ended in another state."}, "notes": ["The hull is built from a list of measured and predicted phases of these elements, in the same method. Most of those were relaxed by a learned potential and then loosely by DFT, which in a few left the potential's cell as it was.", "In our tests the cohesive energies of 22 transition metals missed by 0.4 eV per atom on average, and a compound carries its elements' errors in proportion.", "Without spin–orbit coupling, which lowers free atoms of Tl, Pb, Bi and Po, the cohesive energy is too high.", "The states at the Fermi level are averaged over about 0.1 eV.", "Our list of phases has no other structure of this formula, so none was compared."], "structure": {"cell": {"a": 3.516, "c": 23.24}, "sites": [["Zr", "4e", 0, 0, 0.1632], ["Pt", "4e", 0, 0, 0.2836], ["Bi", "4e", 0, 0, 0.4241]], "relaxed_in": "r²SCAN+rVV10", "before_relaxation": {"source": "a calculated one from the Alexandria database", "space_group": "I4/mmm", "cell": {"a": 3.538, "c": 23.519}, "sites": [["Zr", "4e", 0, 0, 0.1629], ["Pt", "4e", 0, 0, 0.2838], ["Bi", "4e", 0, 0, 0.425]]}}, "values": {"formation_energy_eV_per_atom": -0.702, "energy_above_hull_meV_per_atom": 90, "cohesive_energy_eV_per_atom": 5.58, "band_gap_eV": 0.0, "states_at_fermi_level_per_eV_per_atom": 0.42, "unenhanced_sommerfeld_coefficient_mJ_per_K2_per_mol_of_atoms": 0.99, "density_g_per_cm3": 11.45, "volume_Å3_per_atom": 23.94, "magnetic_order": "none", "formation_energy_with_spin_orbit_eV_per_atom": -0.677, "band_gap_with_spin_orbit_eV": 0.0, "states_at_fermi_level_with_spin_orbit_per_eV_per_atom": 0.43, "dimensions_of_bonding": 2, "is_polar": false, "nearest_neighbours_Å": {"Zr–Pt": 2.78, "Zr–Bi": 3.21}, "neighbours": {"Zr": "5 Pt (4 at 2.78 and 1 at 2.80 Å), 4 Bi at 3.21 Å and 4 Zr at 3.52 Å", "Pt": "5 Zr (4 at 2.78 and 1 at 2.80 Å), 4 Pt at 2.94 Å and 1 Bi at 3.26 Å", "Bi": "4 Zr at 3.21 Å, 1 Pt at 3.26 Å and 5 Bi (4 at 3.52 and 1 at 3.53 Å)"}, "lowest_mixture_of_other_formulas": [{"formula": "ZrPt", "space_group": "Cmcm", "share_of_atoms": 0.667, "formation_energy_eV_per_atom": -1.188, "structure_is_from": "the Materials Project"}, {"formula": "Bi", "share_of_atoms": 0.333}], "energy_above_that_mixture_meV_per_atom": 90}, "notes_on_the_results": {"notes": ["DFT reaches this structure both by itself and after a learned potential has taken the relaxation's first steps. No distortion of lower symmetry was looked for, except any that an order of spins or orbitals brings, so the crystal may be unstable against one.", "The values with spin–orbit coupling rest on a further run, with no atom moved. All the others leave it out. In our tests on four compounds of Pb, formation energies lay 0.12 eV per atom below measured enthalpies on average without the coupling, and 0.03 below with it. The coupling's change in the states at the Fermi level is only rough, above all near a band's edge, since its tetrahedra aren't corrected for the bands' curvature.", "The strongest bonds, judged by their lengths, form layers, and the shortest contact between those is Bi–Bi at 3.53 Å.", "The formation energy is relative to ω-Zr (lower in r²SCAN+rVV10 than its usual form), fcc Pt and rhombohedral Bi.", "No lower state came from starting with parallel or opposed spins."]}, "run_times": {"relaxation_and_ground_state": ["The learned potential PET-MAD, first guess at the structure, which DFT may not use (6 atoms): 13 s on 4 vCPUs (AMD EPYC).", "r²SCAN+rVV10 single point, 9 runs: from 6 s (6 atoms, 256 k-points, spin-polarised, light settings) to 40 s (12 atoms, 128 k-points, spin-polarised, light settings) on 4 vCPUs, summing to 2.1 min.", "r²SCAN+rVV10 single point, 3 runs (12 atoms, spin-polarised, light settings): from 5 s (128 k-points) to 17 s (196 k-points) on 16 vCPUs, summing to 32 s.", "r²SCAN+rVV10 relaxation, 3 runs (6 atoms): from 16 s (128 k-points, 4 steps) to 31 s (256 k-points, 7 steps) on 4 vCPUs (Intel Xeon), summing to 63 s.", "r²SCAN+rVV10 relaxation (6 atoms, 675 k-points, 5 steps): 8 s on 16 vCPUs (AMD EPYC).", "r²SCAN+rVV10 single point with band energies (6 atoms, 324 k-points, bands at 157 k-points): 6 s on 16 vCPUs (Intel Xeon).", "r²SCAN+rVV10 single point with density of states (6 atoms, 144 k-points, 1,152-point k-mesh for the density of states): 20 s on 4 vCPUs (Intel Xeon).", "r²SCAN+rVV10+SOC single point with density of states (6 atoms, 144 k-points, 1,152-point k-mesh for the density of states): 9 s on 16 vCPUs (AMD EPYC).", "Together these used 30 vCPU-minutes."]}}